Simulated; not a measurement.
{"formula": "CaCuAu4Ga2", "space_group": "R-3m", "property": "relaxed structure and formation energy", "method": {"name": "r²SCAN", "program": "dft", "known_error": "On alloys and other crystals with few anions or none in our tests, it missed measured formation enthalpies by 0.05 eV per atom and volumes by 1.5% on average. Its competing phases and elements may have used any of our builds. Put on one zero, their energies agreed within 0.13 meV per atom in nine of ten, but about one magnetic run in fifty ended in another state."}, "notes": ["A learned potential took the relaxation's first steps, and DFT finished it. No distortion of lower symmetry was looked for, except any that an order of spins or orbitals brings, so the crystal may be unstable against one.", "The values with spin–orbit coupling rest on a further run, with no atom moved. All the others leave it out.", "The hull is built from a list of measured and predicted phases of these elements, in the same method. Most of those were relaxed by a learned potential and then loosely by DFT, which in a few left the potential's cell as it was.", "In our tests the cohesive energies of 22 transition metals missed by 0.4 eV per atom on average, and a compound carries its elements' errors in proportion.", "The states at the Fermi level are averaged over about 0.1 eV.", "A label such as Au1 counts that element's sites, in the structure's order.", "The formation energy is relative to fcc Ca, fcc Cu, fcc Au and α-Ga.", "Our list of phases has no other structure of this formula, so none was compared."], "structure": {"cell": {"a": 4.396, "c": 26.577}, "sites": [["Ca", "3a", 0, 0, 0], ["Cu", "3b", 0, 0, 0.5], ["Au", "6c", 0, 0, 0.1373], ["Au", "6c", 0, 0, 0.4014], ["Ga", "6c", 0, 0, 0.2448]], "relaxed_in": "r²SCAN", "before_relaxation": {"source": "a calculated one from the Alexandria database", "space_group": "R-3m", "cell": {"a": 4.47, "c": 26.516}, "sites": [["Ca", "3a", 0, 0, 0], ["Cu", "3b", 0, 0, 0.5], ["Au", "6c", 0, 0, 0.1361], ["Au", "6c", 0, 0, 0.3994], ["Ga", "6c", 0, 0, 0.2451]]}}, "values": {"formation_energy_eV_per_atom": -0.346, "energy_above_hull_meV_per_atom": 94, "cohesive_energy_eV_per_atom": 3.51, "band_gap_eV": 0.0, "states_at_fermi_level_per_eV_per_atom": 0.32, "unenhanced_sommerfeld_coefficient_mJ_per_K2_per_mol_of_atoms": 0.76, "density_g_per_cm3": 11.55, "volume_Å3_per_atom": 18.53, "magnetic_order": "none", "formation_energy_with_spin_orbit_eV_per_atom": -0.352, "band_gap_with_spin_orbit_eV": 0.0, "states_at_fermi_level_with_spin_orbit_per_eV_per_atom": 0.33, "dimensions_of_bonding": 3, "is_polar": false, "nearest_neighbours_Å": {"Au–Ga": 2.6, "Cu–Au": 2.62, "Ca–Au": 3.12}, "neighbours": {"Ca": "6 Au at 3.12 Å and 6 Ga at 3.46 Å", "Cu": "8 Au (2 at 2.62 and 6 at 2.66 Å) [cube]", "Au1": "3 Cu at 2.66 Å, 4 Ga (3 at 2.85 and 1 at 2.86 Å) and 6 Au (3 at 2.98 and 3 at 3.13 Å)", "Au2": "3 Ga at 2.60 Å, 1 Cu at 2.62 Å, 3 Ca at 3.12 Å and 3 Au at 3.13 Å", "Ga": "7 Au (3 at 2.60, 3 at 2.85 and 1 at 2.86 Å), 3 Cu at 3.28 Å and 3 Ca at 3.46 Å"}, "lowest_mixture_of_other_formulas": [{"formula": "CaAu3Ga", "space_group": "Pa-3", "share_of_atoms": 0.417, "formation_energy_eV_per_atom": -0.614, "structure_is_from": "the Materials Project"}, {"formula": "Ca2Au9Ga3", "space_group": "C2/c", "share_of_atoms": 0.292, "formation_energy_eV_per_atom": -0.48, "structure_is_from": "Alexandria"}, {"formula": "Cu3Ga", "space_group": "P6_3/mmc", "share_of_atoms": 0.167, "formation_energy_eV_per_atom": -0.105, "structure_is_from": "the Materials Project"}, {"formula": "AuGa", "space_group": "Pnma", "share_of_atoms": 0.125, "formation_energy_eV_per_atom": -0.219, "structure_is_from": "the Materials Project"}], "energy_above_that_mixture_meV_per_atom": 94}, "notes_on_the_results": {"notes": ["No lower state came from starting with parallel spins."]}, "run_times": {"relaxation_and_ground_state": ["The learned potential PET-MAD, first guess at the structure, which DFT may not use (8 atoms): 10 s on 4 vCPUs (AMD EPYC).", "r²SCAN single point, 5 runs (8 atoms): from 7 s (64 k-points, spin-polarised) to 17 s (722 k-points) on 4 vCPUs (AMD EPYC), summing to 59 s.", "r²SCAN relaxation (8 atoms, 338 k-points, 5 steps): 9 s on 16 vCPUs (AMD EPYC).", "r²SCAN single point with band energies (8 atoms, 392 k-points, bands at 156 k-points): 10 s on 16 vCPUs (AMD EPYC).", "r²SCAN single point with density of states (8 atoms, 196 k-points, 1,568-point k-mesh for the density of states): 13 s on 4 vCPUs (AMD EPYC).", "r²SCAN+SOC single point with density of states (8 atoms, 196 k-points, 1,568-point k-mesh for the density of states): 24 s on 16 vCPUs (AMD EPYC).", "Together these used 17 vCPU-minutes."]}}